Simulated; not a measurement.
{"formula": "Cs4Ti3S14", "space_group": "C2/c", "property": "orbital make-up of the electronic states", "method": {"name": "r²SCAN+rVV10, with Löwdin's projections of the states", "program": "our DFT code", "known_error": "In our tests on 61 crystals, our DFT code and VASP agreed within 0.05 eV on a centre and 1 point on a share nine times in ten, but another choice of orbitals often changes a share by 10 to 60% of itself, and typically moves a centre by 0.1 eV, or by 0.3 for an early metal's d and 0.7 for a metal's p."}, "notes": ["Our DFT code projects the states on free atoms' orbitals, made orthogonal by Löwdin's method, and our own script averages over energy, so counts and shares are approximate.", "A shell's centre is the mean energy of the middle 80% of its filled states, over all its element's atoms, and its marks are the means around their 10% and 90% points. Its count includes its share of the bonds, so a formally empty shell has one too.", "Energies are from the valence-band top, and states are counted down to −17 eV. A shell may have gaps between its marks, so its centre is a mean and needn't be a level. Weight in a distant band can pull a mark far out, and the centre too.", "The shares of the highest filled and the lowest empty state are means over any states that are degenerate with them. Those within 0.3 eV can differ, since a flatter band nearby can outweigh that state.", "The rest of the states lies in shells that aren't named, such as most elements' outer s, or in no orbital, as between the atoms. Most metals' empty p shells aren't projected on, so their neighbours' counts and shares take in part of that weight.", "The empty d shell of Cs isn't projected on, so the other atoms' shares take in part of that weight.", "These states are calculated without spin–orbit coupling, which would split Cs 5p.", "The remaining notes are on the crystal's structure and ground state.", "The gap in r²SCAN+rVV10 is typically 20 to 30% too narrow, by our tests."], "values": {"filled_shells": {"Cs 5p": {"electrons_per_atom": 6.0, "centre_eV": -7.87, "lower_mark_eV": -8.1, "upper_mark_eV": -7.4}, "Ti 3d": {"electrons_per_atom": 2.7, "centre_eV": -2.32, "lower_mark_eV": null, "upper_mark_eV": -0.6}, "S 3p": {"electrons_per_atom": 4.5, "centre_eV": -2.75, "lower_mark_eV": -6.2, "upper_mark_eV": -0.5}}, "shares_within_0.3_eV_of_the_valence_band_top_percent": {"S 3p": 91, "Ti 3d": 5, "the rest": 4}, "shares_within_0.3_eV_of_the_conduction_band_bottom_percent": {"Ti 3d": 80, "S 3p": 14, "the rest": 6}, "shares_of_the_highest_filled_state_percent": {"S 3p": 96, "Ti 3d": 1, "the rest": 3}, "shares_of_the_lowest_empty_state_percent": {"Ti 3d": 82, "S 3p": 11, "the rest": 7}}, "structure": {"cell": {"a": 21.277, "b": 8.418, "c": 13.683, "beta": 113.37}, "sites": [["Cs", "8f", 0.0605, 0.2388, 0.1499], ["Cs", "8f", 0.2064, 0.3208, 0.6148], ["Ti", "4e", 0, 0.738, 0.25], ["Ti", "8f", 0.1672, 0.2537, 0.9175], ["S", "8f", 0.0416, 0.3425, 0.614], ["S", "8f", 0.0682, 0.0929, 0.916], ["S", "8f", 0.0844, 0.4745, 0.8702], ["S", "8f", 0.0971, 0.1656, 0.7165], ["S", "8f", 0.1466, 0.0365, 0.4011], ["S", "8f", 0.1725, 0.4917, 0.3435], ["S", "8f", 0.2207, 0.2818, 0.0976]], "relaxed_in": "r²SCAN+rVV10", "starting_structure": "a measured one from the Crystallography Open Database"}, "ground_state": {"method": "r²SCAN+rVV10", "program": "our DFT code", "energy_above_hull_meV_per_atom": 0, "magnetic_order": "none"}, "notes_on_the_results": {"notes": ["Part of Ti 3d lies far down, among the s bands, which pull its lower mark down to −7.8 eV, so that isn't given as a value.", "The highest energy at which Cs 5p holds most of the states is −7.63 eV, and the next band begins 2.05 eV above that."]}, "run_times": {"this_property": ["Our DFT code, r²SCAN+rVV10 single point with density of states (42 atoms, 48 k-points, 245-point k-mesh for the density of states): 4.0 min on 16 vCPUs (AMD EPYC)."]}}